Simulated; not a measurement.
{"formula": "BAs", "space_group": "F-43m", "property": "Seebeck coefficient against doping and temperature", "of": {"carriers": "electrons"}, "method": {"name": "Boltzmann equation at a constant relaxation time, on r²SCAN's bands with spin–orbit coupling", "program": "The DFT code and BoltzTraP2 26.3.1", "known_error": "In our only tests with gaps over 1 eV in r²SCAN, on three oxides and TiCoSb, whose gaps reach 2.2 eV, it fell short of all 14 measured coefficients, typically by a third."}, "notes": ["BoltzTraP2 interpolated the bands from 250 k-points that symmetry leaves distinct, and misses further points near the edges by about 1 meV.", "Each mass is that of one parabolic band with as many electrons and the same conductivity or Seebeck coefficient.", "While one sign of carrier conducts, the coefficient depends on how the relaxation time changes with energy, and not on its length. The second set of values has scattering in proportion to the density of states, which in doped crystals missed measurements by more, nearly always falling short, and sometimes had the wrong sign.", "Doping only moves the Fermi level in the static crystal's bands, which is crude at 10²¹ per cm³. Phonon drag and polarons are left out, and whether the crystal can be so doped or so heated isn't calculated.", "The remaining notes are on the crystal's structure and ground state.", "The gap in r²SCAN is typically 20 to 30% too narrow, by our tests."], "caution": "Some of these results are doubtful; see the notes after them.", "structure": {"cell": {"a": 4.784}, "sites": [["B", "4a", 0, 0, 0], ["As", "4c", 0.25, 0.25, 0.25]], "relaxed_in": "r²SCAN", "starting_structure": "a measured one from the Crystallography Open Database"}, "values": {"net_doping_per_cm3": [1e+18, 1e+19, 1e+20, 1e+21], "seebeck_coefficient_microvolt_per_K": {"300 K": [-516, -320, -140, -38], "600 K": [-607, -409, -219, -77], "900 K": [-663, -466, -272, -114]}, "seebeck_coefficient_with_scattering_by_density_of_states_microvolt_per_K": {"300 K": [-466, -271, -103, -14], "600 K": [-555, -358, -170, -37], "900 K": [-604, -408, -216, -64]}, "conductivity_over_relaxation_time_1e18_per_ohm_m_s": {"300 K": [0.095, 0.94, 9.3, 77], "600 K": [0.09, 0.9, 8.8, 76], "900 K": [0.085, 0.85, 8.4, 75]}, "undoped_seebeck_coefficient_microvolt_per_K": {"900 K": -56}, "undoped_seebeck_coefficient_with_scattering_by_density_of_states_microvolt_per_K": {"900 K": 272}, "undoped_conductivity_over_relaxation_time_1e18_per_ohm_m_s": {"900 K": 0.0042}, "undoped_carriers_of_each_sign_per_cm3": {"900 K": 2.6e+16}, "fermi_level_above_the_conduction_band_bottom_eV": {"300 K": [-0.09, -0.03, 0.06, 0.28], "600 K": [-0.24, -0.11, 0.02, 0.26], "900 K": [-0.4, -0.22, -0.03, 0.25]}, "conductivity_mass_in_electron_masses": {"300 K": [0.3, 0.3, 0.3, 0.36], "600 K": [0.31, 0.31, 0.32, 0.37], "900 K": [0.33, 0.33, 0.34, 0.38]}, "seebeck_mass_in_electron_masses": {"300 K": [1.2, 1.2, 1.2, 1.3], "600 K": [1.2, 1.2, 1.2, 1.3], "900 K": [1.2, 1.3, 1.3, 1.4]}, "highest_power_factor_over_relaxation_time_1e10_W_per_m_K2_s": {"300 K": 18, "600 K": 49, "900 K": 98}, "doping_at_that_power_factor_per_cm3": {"300 K": 1e+20, "600 K": 3e+20, "900 K": 1e+21}, "seebeck_coefficient_at_that_power_factor_microvolt_per_K": {"300 K": -135, "600 K": -136, "900 K": -114}, "gap_of_these_bands_eV": 1.31}, "ground_state": {"method": "r²SCAN", "program": "dft", "energy_above_hull_meV_per_atom": 19, "magnetic_order": "none"}, "notes_on_the_results": {"notes": ["The bands have a gap of 1.31 eV, against a gap of 1.38 eV without spin–orbit coupling.", "Within 0.3 eV of their bottom, the conduction bands have minima at a point near k = (0.79, 0, 0) (6 valleys). Here k is in the reciprocal axes of the conventional cell. Valleys with a barrier of under 15 meV between them count as one.", "The undoped values hang on the gap, and the coefficient above all on the assumption that electrons and holes have the same relaxation time. At 900 K the two sets disagree even in its sign, so the bands alone don't settle it. At 900 K they hold only for a perfect crystal, since a real one's defects can outnumber so few carriers. At 300 and 600 K the gap is too wide for the sums to give them.", "The highest power factor is sought among the dopings of 10¹⁷ to 10²¹ per cm³ that give the coefficient the carriers' own sign, and leave the Fermi level within 0.5 eV of the gap. At 900 K it is still rising at one of those limits."]}, "run_times": {"this_property": ["r²SCAN+SOC single point with band energies, 4 runs (2 atoms, 7×7×7 k-mesh): from 3 s (bands at 19 k-points) to 7 s (bands at 106 k-points) on 4 vCPUs (AMD EPYC), summing to 20 s.", "BoltzTraP2, band interpolation and Boltzmann transport (2 atoms, 10 bands, 250 irreducible k-points): 38 s on 4 vCPUs (AMD EPYC).", "BoltzTraP2, band interpolation and search for valleys (2 atoms, 10 bands, 250 irreducible k-points): 72 s on 4 vCPUs (AMD EPYC).", "Together these used 8.7 vCPU-minutes."]}}